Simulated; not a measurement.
{"formula": "Zn2GeSiAs4", "space_group": "I-42m", "property": "spin–orbit splittings at the band edges", "method": {"name": "r²SCAN with spin–orbit coupling", "program": "dft", "known_error": "In our tests on 11 semiconductors with no atom heavier than tellurium, r²SCAN's split-off energies were typically 5% under the measured ones (in Carrier and Wei, arXiv:cond-mat/0403409), while its gaps are usually too narrow, and its spin splittings have had only one test against measurement (Sakano et al., arXiv:1205.3005)."}, "notes": ["The bands, and so the gap, were made self-consistent with spin–orbit coupling, with no atom moved."], "caution": "The crystal's structure or ground state is in some doubt; see the notes after the results.", "structure": {"cell": {"a": 5.563, "c": 11.353}, "sites": [["Zn", "4d", 0, 0.5, 0.25], ["Ge", "2a", 0, 0, 0], ["Si", "2b", 0, 0, 0.5], ["As", "8i", 0.2434, 0.2434, 0.3743]], "relaxed_in": "r²SCAN", "starting_structure": "a calculated one from the Alexandria database"}, "values": {"r²SCAN_gap_without_the_coupling_eV": 0.06, "r²SCAN_gap_with_the_coupling_eV": 0.0}, "ground_state": {"method": "r²SCAN", "program": "dft", "energy_above_hull_meV_per_atom": 35, "magnetic_order": "none"}, "notes_on_the_results": {"notes": ["With the coupling any gap is under 0.05 eV in this functional, so there are no band edges to tell of.", "HSE06 with the coupling keeps a gap, of 0.34 eV.", "The remaining notes are on the crystal's structure and ground state.", "In r²SCAN, a gap as narrow as this crystal's is often half the real one, or less."]}, "run_times": {"this_property": ["r²SCAN+SOC single point with band energies (8 atoms, 147 k-points, with a search for the band edges over many further k-points): 28 s on 16 vCPUs (AMD EPYC)."]}}